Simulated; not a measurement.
{"formula": "CaCu2Ga3", "space_group": "P6/mmm", "property": "plasma frequency and Fermi velocity", "method": {"name": "r²SCAN", "program": "The DFT code and BoltzTraP2 26.3.1", "known_error": "In our tests on 28 metals, its plasma frequencies missed the measured ones by 13% in the median and were mostly too high, most of all in the magnets Fe and FeSn, at 1.7 and 2.6 times the measured."}, "notes": ["BoltzTraP2 interpolated the bands from 396 irreducible k-points. The sums over the Fermi surface are at 300 K, without spin–orbit coupling. The plasma frequency is Drude's, unscreened. All electrons are taken to have one mean free path λ, which isn't calculated. Correlations that make electrons heavier are left out."], "structure": {"cell": {"a": 5.325, "c": 4.042}, "sites": [["Ca", "1a", 0, 0, 0], ["Cu", "2c", "1/3", "2/3", 0], ["Ga", "3g", 0.5, 0, 0.5]], "relaxed_in": "r²SCAN", "starting_structure": "a calculated one from the Alexandria database"}, "values": {"plasma_frequency_eV": 6.12, "rms_fermi_velocity_1e5_m_per_s": 9.97, "resistivity_times_mean_free_path_1e-16_ohm_m2": 13.5, "lowest_plasma_frequency_eV": 6.02, "highest_plasma_frequency_eV": 6.17, "resistivity_times_mean_free_path_along_best_axis_1e-16_ohm_m2": 13.5, "resistivity_times_mean_free_path_along_worst_axis_1e-16_ohm_m2": 13.6}, "ground_state": {"method": "r²SCAN", "program": "dft", "energy_above_hull_meV_per_atom": 18, "magnetic_order": "none"}, "notes_on_the_results": {"notes": ["The plasma frequency is 6.17 eV in the ab plane and 6.02 along c, with a root mean square of 6.12. On their own k-mesh, these sums have 0.24 states per eV and atom at the Fermi level.", "The resistivity times λ is 13.5 × 10⁻¹⁶ Ω m² in the ab plane and 13.6 along c, with a harmonic mean of 13.5."]}, "run_times": {"this_property": ["r²SCAN single point with band energies, 4 runs (6 atoms, 640 k-points): from 12 s (bands at 84 k-points) to 25 s (bands at 320 k-points) on 4 vCPUs (AMD EPYC), summing to 72 s.", "r²SCAN single point with band energies (6 atoms, 640 k-points, bands at 396 k-points): 9 s on 16 vCPUs (AMD EPYC).", "BoltzTraP2, band interpolation and Boltzmann transport, 3 runs (6 atoms): from 9 s (6 bands, 180 irreducible k-points) to 10 s (5 bands, 396 irreducible k-points) on 4 vCPUs (AMD EPYC), summing to 29 s.", "Together these used 9.1 vCPU-minutes."]}}